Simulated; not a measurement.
{"material": "amorphous Co₈₄Y₁₆", "nominal_atomic_percent": {"Co": 84.0, "Y": 16.0}, "how_its_cells_were_made": "The learned potential PET-OMat-S 1.0 cooled 4 melts of about 100 atoms (starting temperature 1800 to 1900 K) at 14 to 15 K/ps, with its pressure corrected to DFT's, to 45% of their starting temperature, and then to 300 K in a few ps. VASP, in r²SCAN at one k-point, with collinear spin from a ferromagnetic start, then relaxed each glass's atoms and volume at 0 K. So fast a quench leaves more disorder than a real glass has, and the composition may really crystallise or unmix.", "cell": "Number 1 of 4. One cell's values scatter about the glass's.", "atoms_in_the_cell": {"Co": 84, "Y": 16}, "structure": {"method": "A learned potential's quench, relaxed in r²SCAN by VASP.", "cubic_cell_side_angstrom": 11.152, "positions_angstrom": {"Co": [[11.1, 5.35, 2.41], [7.59, 10.88, 10.03], [8.91, 3.26, 4.81], [3.09, 1.52, 1.92], [9.41, 7.09, 2.58], [0.79, 10.33, 2.91], [0.11, 7.21, 0.95], [5.29, 0.28, 9.48], [5.23, 0.46, 2.32], [0.82, 10.65, 5.1], [3.03, 1.02, 8.86], [1.32, 11.07, 0.85], [2.39, 9.95, 9.78], [7.37, 3.82, 0.74], [1.47, 10.58, 7.65], [5.65, 7.0, 3.08], [4.7, 8.38, 6.57], [3.11, 10.57, 3.23], [6.89, 10.76, 3.78], [3.14, 3.66, 3.08], [3.67, 6.04, 10.82], [5.26, 9.33, 2.68], [10.89, 1.87, 0.05], [1.48, 5.06, 4.29], [2.77, 9.57, 5.66], [10.25, 9.27, 1.8], [7.86, 10.75, 1.58], [5.39, 3.9, 10.46], [2.59, 8.52, 7.8], [7.15, 2.56, 6.74], [4.87, 10.23, 4.92], [3.52, 4.58, 5.47], [0.36, 9.14, 10.89], [10.44, 5.2, 8.16], [2.25, 0.99, 6.27], [5.71, 7.6, 0.82], [8.97, 3.41, 7.84], [9.39, 1.08, 9.19], [3.18, 3.79, 0.67], [0.9, 6.91, 7.87], [2.54, 6.88, 5.89], [9.36, 5.59, 0.62], [1.08, 2.91, 1.82], [3.79, 10.95, 0.31], [8.59, 5.62, 9.56], [7.49, 8.54, 2.53], [5.52, 4.2, 6.61], [3.3, 3.01, 7.18], [7.25, 2.12, 9.42], [6.43, 8.51, 4.84], [7.33, 6.07, 1.7], [9.82, 3.47, 1.41], [3.61, 5.99, 3.6], [6.33, 1.27, 0.36], [0.45, 0.12, 9.65], [7.26, 1.91, 2.48], [4.28, 1.94, 10.75], [5.09, 2.81, 1.69], [10.61, 7.0, 9.78], [1.51, 4.87, 6.96], [1.99, 1.85, 10.9], [3.99, 10.63, 7.42], [9.23, 3.47, 10.14], [6.85, 4.35, 8.6], [1.95, 7.56, 9.91], [8.57, 1.66, 0.34], [10.68, 3.75, 6.21], [3.96, 8.15, 4.26], [7.72, 6.64, 4.31], [9.8, 10.82, 0.03], [7.68, 4.87, 5.97], [3.16, 3.54, 9.46], [5.2, 2.4, 8.29], [6.28, 6.02, 10.37], [4.94, 5.31, 1.46], [1.6, 1.41, 3.75], [5.26, 6.35, 5.48], [0.62, 8.69, 6.34], [5.94, 9.96, 0.52], [7.63, 1.41, 4.82], [1.66, 3.01, 5.38], [2.2, 5.56, 1.86], [11.03, 3.47, 3.82], [8.85, 4.81, 3.09]], "Y": [[1.12, 7.84, 3.68], [3.98, 5.83, 8.15], [7.3, 7.09, 7.4], [4.54, 1.71, 4.88], [0.84, 4.84, 10.62], [10.08, 9.32, 8.35], [6.19, 4.25, 3.76], [9.26, 9.33, 4.6], [6.84, 10.85, 7.11], [10.26, 6.19, 5.51], [10.0, 1.05, 2.81], [4.97, 8.69, 9.46], [8.3, 8.22, 11.03], [3.02, 8.36, 1.23], [0.7, 2.52, 8.41], [10.08, 1.07, 6.3]]}}, "density": {"method": "The volume that VASP's r²SCAN gave after the learned potential's quench.", "known_error": "Against 31 measured amorphous metals it was 3% high on average, and its root-mean-square error in a change was 9%.", "g_per_cm3": 7.63}}